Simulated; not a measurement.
{"title": "HF breaking the last Ge–Ge back bond of (*Ge)GeH(OH)₂, with H₂O as the proton's relay, on Ge(111), with one H on each top Ge atom", "sort": "cleavage of the last back bond", "process": "chemical etching, by neutral molecules or atoms in a vacuum, with no ions, light or solvent", "equation": "(*Ge)GeH(OH)₂ + HF(g) + H₂O(g) → *GeH + GeHF(OH)₂(g) + H₂O(g)", "notation": "A star marks an atom that is bound to the rest of the solid, a dot a dangling bond, and (g) one molecule or atom in the gas.", "surface": "Ge(111), with one H on each top Ge atom. In place of one H, a further Ge atom with H, OH and OH was bound to the surface.", "molecules": ["HF, hydrogen fluoride", "H₂O, water"], "series": [{"series": "A molecule breaks one of a surface atom's bonds (the etchant: HF; the surface: Ge(111), with one H on each top Ge atom; the site: 1; the bond: to *Ge (a back bond); the atom's end groups: H(OH)₂; the atom's bonds to the solid: 1; the added atom: Ge)", "what_changes": "the proton's relay", "here": "H₂O"}, {"series": "A molecule breaks one of a surface atom's bonds (the etchant: HF; the proton's relay: H₂O; the surface: Ge(111), with one H on each top Ge atom; the site: 1; the bond: to *Ge (a back bond); the atom's bonds to the solid: 1; the added atom: Ge)", "what_changes": "the atom's end groups", "here": "H(OH)₂"}], "method": {"slab": "The slab was cut from the bulk crystal, with 3 bilayers and an H-capped back. The lowest bilayer and its H are held. For this record DFT relaxed all but the 27 held atoms of the slab's 77 (Ge₅₅H₂₀O₂), in a periodic cell of 12.00 by 12.00 Å at 120° (1.25 nm²) that is 27.5 Å high. The cell's sides and the held atoms' places were set beforehand, with our DFT code, another plane-wave PAW code.", "dft": "Plane-wave PAW DFT in VASP 6.6.1, with a cutoff of 500 eV, a 2×2 mesh of k-points shifted from Γ by 0.5 and 0.5 of a step, Gaussian smearing of 0.01 eV and a dipole correction. Each gas is one molecule in a box, at the same cutoff. The PAW datasets are VASP's F_GW_new, Ge_GW, Ge_d, H_GW and O_GW_new, whose projectors are applied in real space on slabs. Of an element's two, the one with the d shell as valence is for its atoms in the bonds that the search named, those that leave, those bound to N, O or F before the step, and a gas's. Structures were converged on r²SCAN+rVV10's own forces, to 0.045 eV/Å unless a doubt says otherwise, by our optimiser, in which a learned potential only chooses the next point. Each energy is then a single point from a fresh start, with its total moment held at a whole number. Where a closed shell on a slab had orbitals that polarise easily, or a narrow gap, a start with opposed moments was tried too, and a triplet if that won, if the gap was narrow or, in r²SCAN+rVV10, if one atom had filled and empty levels close together. A molecule with a small gap was tried at other total moments. Other methods began from r²SCAN+rVV10's moments, and on a slab kept an open shell's total. The lowest state is given, and that search can miss a lower one. The values in HSE06-D3(BJ), rev-vdW-DF2 and RPBE are such single points on r²SCAN+rVV10's structures, and not those methods' own minima or saddles. RPBE has no dispersion term, so can put a state that dispersion binds, as it does a large adsorbed molecule, far too high. Short launches in RPBE start each run, seed its spins, and print the charges of r²SCAN+rVV10's orbitals, which they then hold still. Their energies and forces, of which VASP can warn, aren't used. HSE06's exact exchange is on VASP's coarser grid (PRECFOCK = Fast), which by an estimate puts about 1% of such cases off by 0.02 to 0.05 eV, or over 10% of a small value.", "search": "Paths were searched with the potential PET-MAD (PET-MAD-S 1.6, learned from r²SCAN without spin), with D3(BJ) added. From 1 choice of reacting atoms it relaxed 207 poses with the bonds half made, tried to climb from 40 of them to saddles, and drove the bonds from 16 other starts, and found 35 paths, repeats included. 4 of the lowest paths were then tried in DFT. The record gives one that runs downhill from the gas if there is one, and otherwise the lowest, preferring those without side reactions. Each saddle has a negative curvature in DFT, and was followed down on both sides. A lower path, or another reaction altogether, may exist. Any barrier between the gas and the path's start wasn't searched for in DFT. Beside those counts, a second search from 40 new starts, with another learned potential, offered DFT one further path. The lowest product was also sought by a second search, from new starts. Adsorbed forms were then sought again, by 236 relaxations on PET-MAD, this time also keeping those in which a proton passes to a base. DFT relaxed none of the new forms.", "clusters": "A value “on a cluster” is the slab's in HSE06-D3(BJ), plus the named method's less HSE06-D3(BJ)'s on H15FGe5O3, which is cut from each structure around the reacting atoms, with H on its 9 cut bonds. A gas is its own cluster. Those runs are PySCF's, all-electron and scalar-relativistic (X2C), with density fitting and no counterpoise correction. The functionals are in x2c-TZVPPall with added diffuse functions, and the VV10 and rVV10 terms are evaluated on densities that were converged without them. Whatever the cluster leaves out, such as most of a molecule's binding by dispersion, stays the hybrid's. As a test of the cut, the change from r²SCAN+rVV10 to HSE06-D3(BJ) in the barrier differs by 0.02 eV between cluster and slab, or 1% of that value. In six steps of deposition, ωB97M-V's values on a cluster lay a mean 0.07 eV (6%) from its values on the whole slab in our DFT code, mostly binding more, and 0.19 eV (25%) for one adsorption.", "zero_point_terms": "They are harmonic, from the vibrations of 15 atoms at and around the reacting bonds, with all the others held. DFT's are from central differences of 0.03 Å, which soften the turning of an X–H, so that a free H₂'s or HF's reads up to about 200i cm⁻¹. "}, "known_errors": ["Where 17 saddles from the same search were set against experiments, mostly for small molecules on silicon and metals, r²SCAN+rVV10's energy from the gas was off by 0.38 eV on average (70% of their mean size), and too low in 16. Against seven measured activation energies of eliminations from silanes, halodisilanes and germanes in the gas, r²SCAN+rVV10 with zero-point terms was off by 0.18 eV on average (8%), and missed our mark on the changes between like reactions (0.28 eV off, or about 100% of their mean size). On those molecules ωB97M-V (7%) and CCSD(T) (5%) met our marks. The highest step of one atom's removal didn't predict the measured activation energies of eight whole etches of Si and SiO₂, and missed our mark. Three of those, all by halogens or their atoms, had a stage for which no path to a stable product was found, and the other five were off by 0.8 eV on average (about 80%). These checks, and any counts of repeated searches, are from calculations in our DFT code, another code. The quickest 26 of 28 steps that were searched afresh in both codes had the same sort of outcome, though in one a search found only a part of the path. Their r²SCAN+rVV10 barriers and other energies differed by a mean 0.018 eV (under 2%), and by at most 0.05 eV but for two reaction energies (0.13 and 0.28 eV), whose searches probably found different products. The other 2 weren't compared.", "In a random 44 steps with a whole barrier, a harder search from another seed moved that by a mean 0.04 eV (3%), and lowered no highest saddle by over 0.05 eV, but in two it found only a barrier 0.3 or 0.5 eV (5 or 48%) higher. Of eight with a partial or stray path, it lowered one by 1.05 eV (75% of those barriers' mean). Of 11 with no barrier, it gave a saddle in one. ", "Energies are electronic ones, extrapolated to no smearing, with no zero-point, thermal or entropy terms and no spin–orbit coupling. They hold for this slab and coverage, and the slab's size wasn't varied for this case.", "A lower adsorbed form may still lie nearby. "], "reacting_bonds": {"mechanism_searched": "The reacting Ge atom gains F, and the Ge atom from which it parts gains H. The proton goes by way of H₂O, which takes it and gives up one of its own.", "site_and_mechanism": "by a relay", "bonds_to_form": ["Ge72–F78", "O80–H79", "Ge46–H81"], "bonds_to_break": ["F78–H79", "O80–H81", "Ge72–Ge46"]}, "outcome": "Two saddles were found on the path.", "values": [{"quantity": "barrier", "definition": "The energy of saddle 2 less that of the adsorbed complex. It's the path's largest rise from a minimum to a later saddle. The path itself starts 0.07 eV above the latter, and no barrier between those two was calculated. Each method takes its own largest such value, among the sound states that it calculated, so in HSE06-D3(BJ), RPBE and ωB97M-V on a cluster it's from the adsorbed complex to saddle 1.", "eV": {"r²SCAN+rVV10": 1.72, "HSE06-D3(BJ)": 1.8, "rev-vdW-DF2": 1.61, "RPBE": 1.66, "ωB97M-V on a cluster": 1.8}, "agreement": "The slab's 3 methods with dispersion span 0.19 eV, or 11% of r²SCAN+rVV10's value.", "zero_point_term_to_add_eV": {"r²SCAN+rVV10": -0.04}}, {"quantity": "saddle's energy from the gas", "definition": "The energy of saddle 2 less that of the reactants apart. It's negative where the saddle lies below the gas's level. Each method takes its own largest such value, among the sound states that it calculated, so in HSE06-D3(BJ), RPBE and ωB97M-V on a cluster it's from the reactants apart to saddle 1.", "eV": {"r²SCAN+rVV10": 0.51, "HSE06-D3(BJ)": 0.69, "rev-vdW-DF2": 0.49, "RPBE": 1.04, "ωB97M-V on a cluster": 0.78}, "agreement": "The slab's 3 methods with dispersion agree on the sign, and span 0.20 eV, or 39% of r²SCAN+rVV10's value. RPBE, without dispersion, has the same sign as r²SCAN+rVV10.", "zero_point_term_to_add_eV": {"r²SCAN+rVV10": 0.16}}, {"quantity": "reverse barrier", "definition": "The energy of saddle 2 less that of the path's end. It's the largest such rise on the way back from the path's end. Each method takes its own largest such value, among the sound states that it calculated, so in HSE06-D3(BJ), RPBE and ωB97M-V on a cluster it's from the path's end to saddle 1.", "eV": {"r²SCAN+rVV10": 1.15, "HSE06-D3(BJ)": 1.16, "rev-vdW-DF2": 1.0, "RPBE": 1.33, "ωB97M-V on a cluster": 1.38}, "agreement": "The slab's 3 methods with dispersion span 0.16 eV, or 14% of r²SCAN+rVV10's value.", "zero_point_term_to_add_eV": {"r²SCAN+rVV10": 0.09}}, {"quantity": "largest rise", "definition": "Each method's own largest rise from one state to a later one, between the reactants and the products, among the states that it calculated. In r²SCAN+rVV10 it's from the adsorbed complex to saddle 2.", "eV": {"r²SCAN+rVV10": 1.72, "HSE06-D3(BJ)": 1.8, "rev-vdW-DF2": 1.61, "RPBE": 1.66, "ωB97M-V on a cluster": 1.8}, "agreement": "The slab's 3 methods with dispersion span 0.19 eV, or 11% of r²SCAN+rVV10's value.", "zero_point_term_to_add_eV": {"r²SCAN+rVV10": -0.04}}, {"quantity": "adsorption energy", "definition": "The energy of the adsorbed complex less that of the reactants apart. It's negative where the gas binds, before it reacts. Only places near the reacting sites were searched.", "eV": {"r²SCAN+rVV10": -1.21, "HSE06-D3(BJ)": -1.1, "rev-vdW-DF2": -1.12, "RPBE": -0.62, "ωB97M-V on a cluster": -1.02}, "agreement": "The slab's 3 methods with dispersion agree on the sign, and span 0.11 eV, or 9% of r²SCAN+rVV10's value. RPBE, without dispersion, has the same sign as r²SCAN+rVV10.", "zero_point_term_to_add_eV": {"r²SCAN+rVV10": 0.21}}, {"quantity": "reaction energy", "definition": "The energy of the products apart less that of the reactants apart. It's negative where the step releases energy. The surface after was relaxed from this path's end, and may not be in its lowest form.", "eV": {"r²SCAN+rVV10": -0.09, "HSE06-D3(BJ)": 0.11, "rev-vdW-DF2": 0.0, "RPBE": -0.37, "ωB97M-V on a cluster": -0.05}, "agreement": "The slab's 3 methods with dispersion disagree on the sign, and span 0.20 eV. RPBE, without dispersion, has the same sign as r²SCAN+rVV10.", "zero_point_term_to_add_eV": {"r²SCAN+rVV10": -0.01}}, {"quantity": "reaction energy before anything leaves", "definition": "The energy of the path's end less that of the reactants apart.", "eV": {"r²SCAN+rVV10": -0.64, "HSE06-D3(BJ)": -0.47, "rev-vdW-DF2": -0.51, "RPBE": -0.29, "ωB97M-V on a cluster": -0.6}, "agreement": "The slab's 3 methods with dispersion agree on the sign, and span 0.17 eV, or 27% of r²SCAN+rVV10's value. RPBE, without dispersion, has the same sign as r²SCAN+rVV10.", "zero_point_term_to_add_eV": {"r²SCAN+rVV10": 0.07}}, {"quantity": "desorption energy of what leaves", "definition": "The energy of the products apart less that of the path's end. It includes the surface's relaxation afterwards, and no barrier to it was searched for.", "eV": {"r²SCAN+rVV10": 0.55, "HSE06-D3(BJ)": 0.58, "rev-vdW-DF2": 0.51, "RPBE": -0.08, "ωB97M-V on a cluster": 0.56}, "agreement": "The slab's 3 methods with dispersion agree on the sign, and span 0.07 eV, or 13% of r²SCAN+rVV10's value. RPBE, without dispersion, has the opposite sign to r²SCAN+rVV10.", "zero_point_term_to_add_eV": {"r²SCAN+rVV10": -0.09}}], "rate_constants": {"about": "log₁₀ of rates in s⁻¹ over one saddle at one site, by harmonic transition-state theory. Each takes its method's energies, and r²SCAN+rVV10's quantum vibrations of the atoms that the zero-point terms cover, with those under 50 cm⁻¹ raised to that. The spread is that of the methods with dispersion. It isn't the whole error, since tunnelling, other paths, anharmonic motion and the other atoms' entropy are left out. None is given where a barrier is too low for the theory, or from a molecule that the method binds by under 3kT. They haven't been checked against measurements, and aren't rates of growth or etching.", "tables": [{"of": "From the adsorbed complex over saddle 2. The molecule can desorb instead, so this doesn't rank gases by how readily they react. In RPBE and ωB97M-V on a cluster another of the path's rises is larger, so there the step can be slower than this.", "rates": [{"celsius": 25, "log10_per_second": {"r²SCAN+rVV10": -15.6, "HSE06-D3(BJ)": -16.8, "rev-vdW-DF2": -13.9, "RPBE": -13.5, "ωB97M-V on a cluster": -15.4}, "spread_in_decades": 2.9}, {"celsius": 250, "log10_per_second": {"r²SCAN+rVV10": -3.4, "HSE06-D3(BJ)": -4.0, "rev-vdW-DF2": -2.3, "RPBE": -2.1, "ωB97M-V on a cluster": -3.2}, "spread_in_decades": 1.7}, {"celsius": 600, "log10_per_second": {"r²SCAN+rVV10": 3.2, "HSE06-D3(BJ)": 2.8, "rev-vdW-DF2": 3.8, "RPBE": 3.9, "ωB97M-V on a cluster": 3.3}, "spread_in_decades": 1.0}]}, {"of": "Backwards from the path's end over saddle 2. The molecule can desorb instead, so this doesn't rank gases by how readily they react. In ωB97M-V on a cluster another of the path's rises is larger, so there the step can be slower than this.", "rates": [{"celsius": 25, "log10_per_second": {"r²SCAN+rVV10": -9.6, "HSE06-D3(BJ)": -9.6, "rev-vdW-DF2": -7.1, "RPBE": null, "ωB97M-V on a cluster": -12.0}, "spread_in_decades": 4.9}, {"celsius": 250, "log10_per_second": {"r²SCAN+rVV10": -0.9, "HSE06-D3(BJ)": -0.9, "rev-vdW-DF2": 0.5, "RPBE": null, "ωB97M-V on a cluster": -2.2}, "spread_in_decades": 2.7}, {"celsius": 600, "log10_per_second": {"r²SCAN+rVV10": 3.7, "HSE06-D3(BJ)": 3.7, "rev-vdW-DF2": 4.5, "RPBE": null, "ωB97M-V on a cluster": 2.8}, "spread_in_decades": 1.7}]}]}, "notes": ["Where two minima follow each other on the path, the saddle between them wasn't located. They can differ in conformation or in bonding.", "A separate search over sites and conformers found no product of this equation alone that lies more than 0.05 eV below this path's."], "states": {"about": "All of these are r²SCAN+rVV10's, unless a key names another method. An atom's number is its place in the cell, and a bonded neighbour is any atom within about 1.3 times the sum of the covalent radii, which at a saddle can be a mere contact. Energies count from the surface before the step, with any arriving gas far away. An imaginary wavenumber is from DFT's curvature along a direction that the optimiser's model gave, so its size is roughly a lower limit. Stiff vibrations are the harmonic ones above 1300 cm⁻¹, of the atoms around the reacting bonds alone. A slab's gap and edges are those of the whole thin slab at its k-points, surface states and underside included, so they aren't the material's own. Those points omit Γ, so they can overstate even the slab's gap, and serve only to compare states. Where a molecule has no bound empty level, its LUMO is a state of its box. The dipole is the whole cell's, and is positive where its positive end is on top. Bader's charges are left out where their basins were doubtful, and on a slab with covalent bonds between like atoms, where their signs can mislead. Hirshfeld's are on another scale, and are usually several times smaller. ", "in_order": [{"state": "the surface before the step", "is": "a minimum", "lengths_Å": {"Ge72–Ge46": 2.42}, "stiff_vibrations_per_cm": [2099, 3738, 3793], "bonded_neighbours_Å": {"Ge46": "Ge72 2.42, Ge37 2.44, Ge39 2.44, Ge40 2.44", "Ge72": "H73 1.53, O76 1.79, O74 1.79, Ge46 2.42"}, "hirshfeld_charges_e": {"Ge46": 0.0, "Ge72": 0.38}, "gap_eV": {"r²SCAN+rVV10": 1.49, "HSE06-D3(BJ)": 1.82}, "band_edges_from_the_vacuum_eV": {"r²SCAN+rVV10": {"highest_filled": -4.74, "lowest_empty": -3.25}, "HSE06-D3(BJ)": {"highest_filled": -4.92, "lowest_empty": -3.1}}, "dipole_e_Å": -0.03}, {"state": "the first arriving gas", "is": "a molecule of HF", "lengths_Å": {"F78–H79": 0.92}, "stiff_vibrations_per_cm": [4055], "bonded_neighbours_Å": {"F78": "H79 0.92", "H79": "F78 0.92"}, "hirshfeld_charges_e": {"F78": -0.22, "H79": 0.22}, "homo_lumo_gap_eV": {"r²SCAN+rVV10": 9.72, "HSE06-D3(BJ)": 10.73}}, {"state": "the second arriving gas", "is": "a molecule of H₂O", "lengths_Å": {"O80–H81": 0.96}, "stiff_vibrations_per_cm": [1629, 3778, 3882], "bonded_neighbours_Å": {"O80": "H81 0.96, H82 0.96", "H81": "O80 0.96"}, "hirshfeld_charges_e": {"O80": -0.31, "H81": 0.15}, "homo_lumo_gap_eV": {"r²SCAN+rVV10": 7.19, "HSE06-D3(BJ)": 7.95}}, {"state": "the adsorbed complex", "is": "a minimum off the path, the lowest that was found with the gas whole, which may lie at another site", "energy_eV": -1.21, "lengths_Å": {"O80–H79": 1.47, "F78–H79": 0.99, "O80–H81": 0.96, "H82–O74": 1.67, "F78–H77": 1.82}, "stiff_vibrations_per_cm": [1647, 2105, 2721, 3224, 3576, 3688, 3826], "bonded_neighbours_Å": {"O74": "H75 0.97, Ge72 1.82", "H77": "O76 0.97", "F78": "H79 0.99", "H79": "F78 0.99", "O80": "H81 0.96, H82 0.99", "H81": "O80 0.96", "H82": "O80 0.99"}, "hirshfeld_charges_e": {"O74": -0.28, "H77": 0.1, "F78": -0.21, "H79": 0.12, "O80": -0.22, "H81": 0.18, "H82": 0.11}, "gap_eV": {"r²SCAN+rVV10": 1.48, "HSE06-D3(BJ)": 1.82}, "dipole_e_Å": -0.03}, {"state": "the path's start", "is": "a minimum", "energy_eV": -1.14, "lengths_Å": {"Ge72–F78": 3.65, "O80–H79": 1.48, "Ge46–H81": 4.26, "F78–H79": 0.99, "O80–H81": 0.99, "Ge72–Ge46": 2.43}}, {"state": "saddle 1", "is": "a saddle", "energy_eV": 0.48, "lengths_Å": {"Ge72–F78": 1.9, "O80–H79": 1.1, "Ge46–H81": 4.1, "F78–H79": 1.27, "O80–H81": 1.0, "Ge72–Ge46": 2.82}, "angles_deg": {"H79–F78–Ge72": 127, "Ge46–Ge72–F78": 82, "F78–H79–O80": 173, "H81–O80–H79": 109, "O80–H81–Ge46": 92, "Ge72–Ge46–H81": 67}, "stiff_vibrations_per_cm": [1597, 1662, 1798, 2077, 3110, 3185, 3737, 3798], "bonded_neighbours_Å": {"Ge46": "Ge40 2.47, Ge37 2.47, Ge39 2.47, Ge72 2.82", "Ge72": "H73 1.53, O74 1.77, O76 1.78, F78 1.90, Ge46 2.82", "F78": "H79 1.27, Ge72 1.90", "H79": "O80 1.10, F78 1.27", "O80": "H82 1.00, H81 1.00, H79 1.10", "H81": "O80 1.00"}, "hirshfeld_charges_e": {"Ge46": -0.06, "Ge72": 0.47, "F78": -0.18, "H79": 0.14, "O80": -0.1, "H81": 0.15}, "gap_eV": {"r²SCAN+rVV10": 1.46, "HSE06-D3(BJ)": 1.79}, "dipole_e_Å": -0.15}, {"state": "intermediate 1", "is": "a minimum", "energy_eV": 0.35, "lengths_Å": {"Ge72–F78": 1.81, "O80–H79": 1.03, "Ge46–H81": 3.71, "F78–H79": 1.45, "O80–H81": 1.01, "Ge72–Ge46": 3.52}}, {"state": "intermediate 2", "is": "a minimum", "energy_eV": 0.36, "lengths_Å": {"Ge72–F78": 1.81, "O80–H79": 1.03, "Ge46–H81": 3.76, "F78–H79": 1.45, "O80–H81": 1.02, "Ge72–Ge46": 3.52}}, {"state": "saddle 2", "is": "a saddle", "energy_eV": 0.51, "lengths_Å": {"Ge72–F78": 1.81, "O80–H79": 1.03, "Ge46–H81": 2.75, "F78–H79": 1.43, "O80–H81": 0.99, "Ge72–Ge46": 3.72}, "angles_deg": {"H79–F78–Ge72": 129, "Ge46–Ge72–F78": 80, "F78–H79–O80": 168, "H81–O80–H79": 105, "O80–H81–Ge46": 126, "Ge72–Ge46–H81": 75}, "imaginary_wavenumber_per_cm": 268, "stiff_vibrations_per_cm": [1593, 1667, 2248, 2638, 2827, 3343, 3683, 3801], "bonded_neighbours_Å": {"Ge46": "Ge37 2.48, Ge39 2.49, Ge40 2.49", "Ge72": "H73 1.50, O74 1.74, O76 1.74, F78 1.81", "F78": "Ge72 1.81", "H79": "O80 1.03", "O80": "H81 0.99, H82 1.02, H79 1.03", "H81": "O80 0.99"}, "hirshfeld_charges_e": {"Ge46": -0.12, "Ge72": 0.57, "F78": -0.18, "H79": 0.14, "O80": -0.08, "H81": 0.16}, "gap_eV": {"r²SCAN+rVV10": 1.43, "HSE06-D3(BJ)": 1.76}, "dipole_e_Å": 0.38}, {"state": "the path's end", "is": "a minimum", "energy_eV": -0.64, "lengths_Å": {"Ge72–F78": 1.76, "O80–H79": 0.97, "Ge46–H81": 1.54, "F78–H79": 1.9, "O80–H81": 2.61, "Ge72–Ge46": 4.72}, "stiff_vibrations_per_cm": [1641, 2074, 2224, 3656, 3686, 3799, 3835], "bonded_neighbours_Å": {"Ge46": "H81 1.54, Ge40 2.44, Ge39 2.44, Ge37 2.44", "Ge72": "H73 1.51, O76 1.75, O74 1.75, F78 1.76", "F78": "Ge72 1.76", "H79": "O80 0.97", "O80": "H82 0.96, H79 0.97", "H81": "Ge46 1.54"}, "hirshfeld_charges_e": {"Ge46": 0.06, "Ge72": 0.59, "F78": -0.21, "H79": 0.11, "O80": -0.29, "H81": -0.06}, "gap_eV": {"r²SCAN+rVV10": 1.48, "HSE06-D3(BJ)": 1.82}, "dipole_e_Å": 0.05}, {"state": "the surface after the step", "is": "a minimum", "lengths_Å": {"Ge46–H81": 1.54}, "stiff_vibrations_per_cm": [2036], "bonded_neighbours_Å": {"Ge46": "H81 1.54, Ge40 2.44, Ge39 2.44, Ge37 2.44", "H81": "Ge46 1.54"}, "hirshfeld_charges_e": {"Ge46": 0.05, "H81": -0.06}, "gap_eV": {"r²SCAN+rVV10": 1.49, "HSE06-D3(BJ)": 1.82}, "band_edges_from_the_vacuum_eV": {"r²SCAN+rVV10": {"highest_filled": -4.69, "lowest_empty": -3.21}, "HSE06-D3(BJ)": {"highest_filled": -4.87, "lowest_empty": -3.05}}, "dipole_e_Å": 0.0}, {"state": "the first leaving gas", "is": "a molecule of GeH₃O₂F", "lengths_Å": {"Ge72–F78": 1.74}, "stiff_vibrations_per_cm": [2218, 3807, 3810], "bonded_neighbours_Å": {"Ge72": "H73 1.51, F78 1.74, O76 1.75, O74 1.76", "F78": "Ge72 1.74"}, "hirshfeld_charges_e": {"Ge72": 0.59, "F78": -0.26}, "homo_lumo_gap_eV": {"r²SCAN+rVV10": 7.24, "HSE06-D3(BJ)": 8.16}}, {"state": "the second leaving gas", "is": "a molecule of H₂O", "lengths_Å": {"O80–H79": 0.96}, "stiff_vibrations_per_cm": [1637, 3782, 3886], "bonded_neighbours_Å": {"H79": "O80 0.96", "O80": "H82 0.96, H79 0.96"}, "hirshfeld_charges_e": {"H79": 0.15, "O80": -0.31}, "homo_lumo_gap_eV": {"r²SCAN+rVV10": 7.2, "HSE06-D3(BJ)": 7.96}}]}, "structures": {"about": "Positions in Å of the reacting groups and the atoms that hold them, with the vacuum along +z. The minima and saddles are r²SCAN+rVV10's. The slab is periodic in its plane, so two bonded atoms may be printed a cell apart.", "the path's start": "Ge37 2.01 8.08 14.04; Ge39 4.01 4.61 14.10; Ge40 6.02 8.09 14.06; Ge46 4.01 6.94 14.85; Ge72 3.88 7.31 17.25; H73 3.05 8.53 17.66; O74 5.41 7.52 18.09; H75 6.01 6.76 17.99; O76 3.02 5.86 17.94; H77 2.42 6.11 18.66; F78 6.75 5.15 17.92; H79 5.99 4.61 18.23; O80 4.73 3.95 18.64; H81 4.01 4.60 18.40; H82 4.55 3.15 18.14", "saddle 1": "Ge37 2.08 8.03 14.09; Ge39 4.01 4.72 14.11; Ge40 5.93 8.04 14.09; Ge46 4.01 6.95 15.18; Ge72 3.41 7.35 17.91; H73 1.97 7.08 17.46; O74 4.35 8.85 17.86; H75 4.82 8.97 17.03; O76 3.06 7.34 19.65; H77 3.81 7.68 20.16; F78 4.54 5.83 18.09; H79 4.22 4.62 17.92; O80 4.05 3.55 17.72; H81 3.22 3.46 17.17; H82 4.81 3.30 17.13", "saddle 2": "Ge37 2.10 8.02 14.10; Ge39 3.98 4.75 14.05; Ge40 5.90 8.02 14.10; Ge46 4.00 6.92 15.27; Ge72 4.72 8.12 18.71; H73 3.52 8.72 18.03; O74 6.32 8.01 18.04; H75 6.33 7.78 17.10; O76 4.93 8.79 20.31; H77 5.84 8.68 20.62; F78 4.30 6.40 19.07; H79 4.34 5.25 18.21; O80 4.16 4.42 17.62; H81 3.57 4.74 16.90; H82 5.00 4.10 17.14", "the path's end": "Ge37 2.00 8.08 14.05; Ge39 4.00 4.62 14.12; Ge40 6.00 8.08 14.05; Ge46 4.00 6.94 14.86; Ge72 6.15 8.17 18.88; H73 4.87 8.80 18.36; O74 7.68 8.74 18.26; H75 7.95 8.25 17.46; O76 6.21 8.30 20.62; H77 7.11 8.20 20.95; F78 6.08 6.47 18.44; H79 4.69 5.26 17.97; O80 3.93 4.75 17.67; H81 4.01 7.03 16.39; H82 3.98 3.93 18.17"}, "run_times": ["relaxations with the learned potential PET-MAD and D3(BJ) (77 atoms): 61 s on 8 vCPUs (AMD EPYC).", "search for the step's paths with the learned potential PET-MAD and D3(BJ) (82 atoms): 5,544 s on 16 vCPUs (AMD EPYC).", "starts for a second search with the learned potential PET-MAD and D3(BJ) (82 atoms): 267 s on 8 vCPUs (AMD EPYC).", "searches for saddles and their ends with a learned potential, and not DFT (82 atoms): 168 s on one shared H100.", "single points on a second search's paths with the learned potential PET-MAD and D3(BJ) (82 atoms): 80 s on 4 vCPUs (Intel Xeon).", "search for the lowest product with the learned potential PET-MAD and D3(BJ), 2 runs (79 to 82 atoms): 94 to 115 s each on 16 vCPUs (AMD EPYC, Intel Xeon).", "first guesses at the step's saddles with the learned potential PET-MAD and D3(BJ) (79 atoms): 284 s on 16 vCPUs (AMD EPYC).", "relaxations with a learned potential, and not DFT (72 atoms): 13 s on one shared H100.", "checks of the proposed structures with the learned potential PET-MAD and D3(BJ) (79 atoms): 35 s on 8 vCPUs (Intel Xeon).", "search for adsorbed complexes with the learned potential PET-MAD and D3(BJ), 2 runs (82 atoms): 648 to 656 s each on 16 vCPUs (AMD EPYC).", "single points of a molecule or a capped cluster in HSE06-D3(BJ), ωB97M-V, r²SCAN+rVV10, in a triple-zeta basis, in PySCF, 5 runs (19 to 24 atoms): 130 to 224 s each on 16 vCPUs (AMD EPYC, Intel Xeon).", "single points of a molecule or a capped cluster in HSE06-D3(BJ), ωB97M-V, r²SCAN+rVV10, in a triple-zeta basis, in PySCF, 5 runs (2 to 14 atoms): 10 to 83 s each on 8 vCPUs (AMD EPYC)."]}